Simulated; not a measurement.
{"formula": "BPN3H9", "space_group": "P2_1/c", "property": "relaxed structure and formation energy", "method": {"name": "r²SCAN+rVV10", "program": "dft", "known_error": "On molecular and organic crystals with hydrogen in our tests, none with a Hubbard U, it put 14 formation energies 0.1 eV per atom below their measured enthalpies, and made volumes 5% too small, on average. Its competing phases and elements may have used any of our builds. Put on one zero, their energies agreed within 0.13 meV per atom in nine of ten, but about one magnetic run in fifty ended in another state."}, "notes": ["The hull is built from a list of measured and predicted phases of these elements, in the same method. Most of those were relaxed by a learned potential and then loosely by DFT, which in a few left the potential's cell as it was.", "The formation energy leaves out zero-point energy, which matters with so much hydrogen, and in our tests those of compounds rich in N–H bonds lay 0.06 to 0.19 eV per atom below their measured enthalpies.", "The cohesive energy is relative to free atoms, and not to free molecules.", "A label such as N1 counts that element's sites, in the structure's order.", "Our list of phases has no other structure of this formula, so none was compared.", "In a crystal of molecules, the gap in r²SCAN+rVV10 was typically 35 to 45% narrower than by G₀W₀ in our tests."], "values": {"formation_energy_eV_per_atom": -0.33, "energy_above_hull_meV_per_atom": 88, "cohesive_energy_eV_per_atom": 3.56, "band_gap_eV": 5.58, "gap_is_direct": true, "least_direct_gap_eV": 5.58, "density_g_per_cm3": 1.26, "volume_Å3_per_atom": 8.77, "magnetic_order": "none", "dimensions_of_bonding": 0, "is_polar": false, "nearest_neighbours_Å": {"N–H": 1.01, "B–H": 1.21, "P–N": 1.66}, "neighbours": {"B": "3 H (1 at 1.21 and 2 at 1.22 Å) and 1 P at 1.89 Å", "P": "3 N at 1.66 Å and 1 B at 1.89 Å", "N1, N2 and N3": "2 H at 1.01 to 1.02 Å (109 to 114° apart) and 1 P at 1.66 Å", "H1": "1 N at 1.01 Å, facing 1 N at 3.06 Å (N–H···N 123°, beyond van der Waals contact)", "H2 and H8": "1 N at 1.02 Å, facing 1 N at 2.53 to 2.62 Å (N–H···N 133 to 169°)", "H3, H4 and H7": "1 B at 1.21 to 1.22 Å", "H5 and H6": "1 N at 1.01 to 1.02 Å", "H9": "1 N at 1.02 Å, facing 1 N at 2.08 Å (N–H···N 174°)"}, "lowest_mixture_of_other_formulas": [{"formula": "NH3", "space_group": "P2_13", "share_of_atoms": 0.571, "formation_energy_eV_per_atom": -0.365, "structure_is_from": "the Materials Project"}, {"formula": "PH3", "space_group": "Pnma", "share_of_atoms": 0.286, "formation_energy_eV_per_atom": -0.027, "structure_is_from": "our own calculations"}, {"formula": "BN", "space_group": "P6_3/mmc", "share_of_atoms": 0.143, "formation_energy_eV_per_atom": -1.409, "structure_is_from": "the Materials Project"}], "energy_above_that_mixture_meV_per_atom": 88}, "measured": ["The calculation began from the structure of COD 2310923 (Nordman, Acta Crystallographica 13, 535, 1960).", "Measured: density 1.13 g/cm³ (single crystal, X-ray density, X-ray diffraction).", "Measured: volume 9.78 Å³/atom (diffraction)."], "structure": {"cell": {"a": 9.066, "b": 9.203, "c": 5.987, "beta": 100.39}, "sites": [["B", "4e", 0.2297, 0.0369, 0.0546], ["P", "4e", 0.2453, 0.5489, 0.8456], ["N", "4e", 0.0891, 0.6395, 0.8572], ["N", "4e", 0.2971, 0.083, 0.5333], ["N", "4e", 0.3717, 0.6737, 0.9492], ["H", "4e", -0.0076, 0.5956, 0.7724], ["H", "4e", 0.0785, 0.6908, 1.0037], ["H", "4e", 0.1425, 0.1376, 0.0565], ["H", "4e", 0.18, 0.5524, 0.412], ["H", "4e", 0.2522, 0.1828, 0.4936], ["H", "4e", 0.3015, 0.0593, 0.7004], ["H", "4e", 0.3547, 0.0792, 0.0397], ["H", "4e", 0.359, 0.7325, 0.3584], ["H", "4e", 0.4802, 0.6388, 0.9645]], "relaxed_in": "r²SCAN+rVV10", "before_relaxation": {"source": "a measured one from the Crystallography Open Database", "space_group": "P2_1/c", "cell": {"a": 9.414, "b": 9.492, "c": 6.227, "beta": 100.3}, "sites": [["B", "4e", 0.2314, 0.0458, 0.0595], ["P", "4e", 0.2485, 0.5464, 0.8315], ["N", "4e", 0.0991, 0.6377, 0.8374], ["N", "4e", 0.2947, 0.0714, 0.5265], ["N", "4e", 0.3714, 0.6682, 0.9148], ["H", "4e", 0.042, 0.587, 0.733], ["H", "4e", 0.108, 0.695, 0.973], ["H", "4e", 0.16, 0.13, 0.06], ["H", "4e", 0.207, 0.54, 0.427], ["H", "4e", 0.27, 0.147, 0.508], ["H", "4e", 0.3, 0.033, 0.663], ["H", "4e", 0.345, 0.058, 0.067], ["H", "4e", 0.363, 0.747, 0.323], ["H", "4e", 0.467, 0.64, 0.9]]}}, "notes_on_the_results": {"notes": ["DFT reaches this structure both by itself and after a learned potential has taken the relaxation's first steps. No distortion of lower symmetry was looked for, except any that an order of spins or orbitals brings, so the crystal may be unstable against one.", "Its volume ends 10% smaller than in the measured structure from which it began. The calculation leaves out thermal and zero-point expansion.", "The strongest bonds, judged by their lengths, form separate BPN₃H₉ groups, and the shortest contact between those is H–H at 2.00 Å. Between atoms other than H it is N–N at 3.10 Å.", "The formation energy is relative to α-rhombohedral B, black P (measured enthalpies usually start from red P or else from white P, which lies higher), N₂ molecules and H₂ molecules.", "The relaxed crystal is itself among the listed phases, one from the Materials Project, and the Materials Project or the COD lists a sample in its space group.", "No moments survive from a start with parallel spins.", "The band gap is direct, at Γ. The valence bands are as high at a point near k = (0.29, 0.06, −0.03), to within 0.01 eV. Here k is in the reciprocal axes of the conventional cell."]}, "run_times": {"relaxation_and_ground_state": ["The learned potential PET-MAD, first guess at the structure, which DFT may not use (56 atoms): 21 s on 4 vCPUs (Intel Xeon).", "r²SCAN+rVV10 single point, 2 runs (56 atoms, 20 k-points, spin-polarised): 6 to 10 s each on 16 vCPUs (AMD EPYC).", "r²SCAN+rVV10 relaxation, 3 runs (56 atoms): from 14 s (84 k-points, 2 steps) to 26 s (20 k-points, 13 steps) on 16 vCPUs (AMD EPYC), summing to 62 s.", "r²SCAN+rVV10 single point with band energies, 2 runs (56 atoms, 24 k-points): 10 s (bands at 15 k-points) and 16 s (bands at 75 k-points) on 16 vCPUs (AMD EPYC).", "Together these used 29 vCPU-minutes."]}}